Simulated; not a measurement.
{"reaction": "Zr(iPr)4 → Zr(iPr)3 + iPr", "what": "Loss of iPr from tetraisopropylzirconium as a radical, in the gas", "ligands": {"iPr": "isopropyl"}, "about": "Each species is calculated as one uncharged molecule in vacuum, in its lowest form found, whatever its form in a real solid, liquid or vapour. Molecules are chosen to fill series, and some have never been made.", "series": ["Loss of iPr from M(iPr)4 as a radical, in the gas", "Loss of X from ZrX4 as a radical, in the gas", "Loss of iPr from Zr(iPr)Z3 as a radical, in the gas"], "method": {"program": "The DFT code, in Gaussian basis sets, with all electrons and scalar relativity (X2C).", "structures": "Shapes, conformers and spins were searched with the learned potential OrbMol-v2. The lowest few of each spin were then relaxed in PBE0-D3(BJ), which also gave the harmonic vibrations. That used x2c-TZVPPall on C and H, and the energies' basis on other atoms.", "energies": "Single points on those structures, each with a search for lower electronic states, in x2c-TZVPPall (quadruple zeta from K on) with added diffuse functions, and with no counterpoise correction. Open shells are unrestricted, and so is a singlet where that lowers it. Each species has the spin that is lowest in ωB97M-V, which is the main method. ωB97M(2) is a double hybrid. Its second-order term can fail badly for a partly filled d shell, above all in the first row.", "CCSD(T)": "On restricted Hartree–Fock orbitals, in x2c-TZVPPall, plus MP2's change on going to x2c-QZVPPall with added diffuse functions. Hf to Hg instead have cc-pwCVTZ-PP and cc-pwCVQZ-PP, with core potentials. The valence is correlated, with any shells just under it, and the rest is frozen. It isn't extrapolated to a complete basis.", "thermal_terms": "An ideal gas at 1 bar, of rigid rotors with PBE0-D3(BJ)'s unscaled harmonic vibrations. The entropy of modes under about 100 cm⁻¹ is damped by Grimme's formula. Only one conformer counts, so entropies and free energies of floppy molecules are rough. All the methods share these terms, and the spin–orbit shift.", "charges_and_bond_orders": "Intrinsic charges and spin populations come from the DFT code's own form of intrinsic atomic orbitals, and bond orders are Wiberg–Mayer indices in similar orbitals.", "spin_orbit_coupling": "Its shift is that of self-consistent two-component PBE0, in a triple-zeta basis with spin–orbit core potentials on heavy atoms. A light degenerate radical has its first-order lowering instead, and a free F, Cl or Br atom has its hydride's shift plus that lowering (an atom's from the DFT code's built-in PBE atom)."}, "check_against_measurements": "This reaction counts as unchecked, as the check had too few cases like it. On 30 measured transition metals' bond enthalpies (nearly all to F, Cl or methyl, and none of them to Zr or Hf), ωB97M-V is off by a mean of 18 kJ/mol (4.8%), and passes the marks that were set beforehand.", "check_of_the_search": "Of 139 random reactions that were searched again, with 2.5 times the effort and other random starts, 0 of 263 species and 2 of 32 saddles came out over 4 kJ/mol lower. The largest fall in a barrier was 41 kJ/mol (13%). The reaction enthalpies moved by a mean of 0.1 kJ/mol (0.04%). That leaves out 1 whose repeat hadn't ended.", "products_less_reactants": {"enthalpy_at_298_K_kJ_per_mol": {"ωB97M-V": 271.3, "PBE0-D3(BJ)": 256.8, "r²SCAN-D4": 242.6, "ωB97M(2)": 273.6, "CCSD(T)": 276.6}, "agreement": "The 5 values agree on its sign. They span 34 kJ/mol, or 13% of ωB97M-V's.", "its_parts_kJ_per_mol": {"ωB97M-V electronic energy": 283.2, "spin–orbit shift": 0.0, "PBE0-D3(BJ) zero-point energy": -11.1, "heating to 298 K": -0.8}, "PBE0-D3(BJ)_entropy_at_298_K_J_per_mol_K": 178, "ωB97M-V_Gibbs_energy_at_1_bar_kJ_per_mol": {"298 K": 218, "500 K": 179, "700 K": 140}, "D3(BJ)_dispersion's_part_of_PBE0's_value_kJ_per_mol": 23.6}, "the_broken_bond_in_PBE0-D3(BJ)": {"ligand": "iPr", "distances_Å": {"Zr–C": 2.233}, "bond_order": 0.81, "relaxed_force_constant_N_per_m": 171, "ligand's_intrinsic_charge_e": -0.36, "ligand's_Bader_charge_e": -0.54, "electronic_energy_to_part_the_unrelaxed_fragments_kJ_per_mol": 322, "their_relaxation_afterwards_kJ_per_mol": {"the rest": -18, "the ligand": -34}}, "ceilings_on_the_rate": {"method": "A rough ceiling, as no path was searched: the equilibrium constant, times the rate at which the two products would rejoin if every collision of hard spheres 5 Å across did so, and at most kT/h. A barrier to rejoining, a change of spin or the need to line up makes the real rate lower, perhaps by powers of ten. It's the forward rate alone, in the high-pressure limit, so a small molecule at a reactor's pressure can be far slower, and a surface far faster. The rates aren't checked against measurements, and an error of 10 kJ/mol changes one 8-fold at 300 °C. The methods share their entropies, whose error can be tenfold too, and isn't in the spread.", "200 °C": {"log10_of_the_rate_per_s": {"ωB97M-V": -10.6, "PBE0-D3(BJ)": -9.0, "r²SCAN-D4": -7.4, "ωB97M(2)": -10.8, "CCSD(T)": -11.1}, "spread_across_methods_in_powers_of_ten": 3.8, "in_ωB97M-V": {"set_by": "the products' parting", "ΔH_kJ_per_mol": 269, "log10_of_the_prefactor_of_exp(−ΔH/RT)_per_s": 19.2}}, "300 °C": {"log10_of_the_rate_per_s": {"ωB97M-V": -5.3, "PBE0-D3(BJ)": -4.0, "r²SCAN-D4": -2.7, "ωB97M(2)": -5.5, "CCSD(T)": -5.8}, "spread_across_methods_in_powers_of_ten": 3.1, "in_ωB97M-V": {"set_by": "the products' parting", "ΔH_kJ_per_mol": 268, "log10_of_the_prefactor_of_exp(−ΔH/RT)_per_s": 19.2}}, "400 °C": {"log10_of_the_rate_per_s": {"ωB97M-V": -1.6, "PBE0-D3(BJ)": -0.4, "r²SCAN-D4": 0.7, "ωB97M(2)": -1.8, "CCSD(T)": -2.0}, "spread_across_methods_in_powers_of_ten": 2.6, "in_ωB97M-V": {"set_by": "the products' parting", "ΔH_kJ_per_mol": 267, "log10_of_the_prefactor_of_exp(−ΔH/RT)_per_s": 19.1}}}, "species": [{"species": "Zr(iPr)4", "name": "tetraisopropylzirconium", "formula": "C12H28Zr", "spin": "singlet", "starts_relaxed": {"by the learned potential": 32, "by DFT, until clearly higher": 2}, "in_PBE0-D3(BJ)": {"bonds_to_the_centre": [{"ligand": "iPr", "count": 4, "distances_Å": {"Zr–C": 2.233}, "bond_order": 0.81, "relaxed_force_constant_N_per_m": 171, "ligand's_intrinsic_charge_e": -0.36}], "angles_degrees": {"C–Zr–C": [108, 109, 110]}, "centre's_charge_e": {"intrinsic": 1.42, "Bader": 2.14}, "dipole_moment_D": 0.26, "highest_filled_level_eV": -6.33, "orbital_gap_eV": 5.56, "zero_point_energy_kJ_per_mol": 958.2, "entropy_at_298_K_J_per_mol_K": 659, "strongest_harmonic_infrared_bands_[cm⁻¹,km/mol]": [[475, 122], [2996, 513], [3053, 270], [3078, 84], [3092, 129]], "atoms_Å": "Zr 0.000 0.000 0.000; C 1.033 -2.277 -1.723; C 0.240 -0.999 -1.982; C -1.091 -1.287 -2.664; H 1.208 -2.849 -2.644; H 0.505 -2.953 -1.040; H 2.017 -2.078 -1.286; H 0.837 -0.334 -2.622; H -1.634 -0.372 -2.916; H -0.963 -1.850 -3.598; H -1.750 -1.890 -2.030; C 1.925 2.114 1.316; C 1.996 0.745 0.652; C 2.710 -0.272 1.535; H 1.341 2.078 2.243; H 1.463 2.870 0.676; H 2.919 2.490 1.591; H 2.553 0.838 -0.296; H 2.795 -1.255 1.061; H 2.186 -0.417 2.485; H 3.730 0.048 1.786; C -1.082 -0.620 2.740; C -0.746 -1.463 1.512; C -1.924 -2.318 1.069; H -1.913 0.066 2.546; H -1.384 -1.237 3.596; H -0.234 -0.013 3.079; H 0.106 -2.116 1.754; H -2.772 -1.703 0.748; H -2.296 -2.961 1.878; H -1.666 -2.974 0.234; C -0.995 2.492 -1.423; C -1.423 1.711 -0.184; C -2.890 1.311 -0.244; H -1.128 1.903 -2.338; H -1.584 3.408 -1.558; H 0.056 2.799 -1.388; H -1.255 2.339 0.705; H -3.221 0.808 0.669; H -3.089 0.631 -1.079; H -3.548 2.178 -0.387"}}, {"species": "Zr(iPr)3", "name": "triisopropylzirconium", "formula": "C9H21Zr", "spin": "doublet", "⟨S²⟩_in_ωB97M-V": 0.752, "starts_relaxed": {"by the learned potential": 40, "by DFT, until clearly higher": 2}, "in_PBE0-D3(BJ)": {"bonds_to_the_centre": [{"ligand": "iPr", "count": 2, "distances_Å": {"Zr–C": 2.22}, "bond_order": 0.79, "relaxed_force_constant_N_per_m": 175, "ligand's_intrinsic_charge_e": -0.31}, {"ligand": "iPr", "count": 1, "distances_Å": {"Zr–C": 2.234}, "bond_order": 0.79, "relaxed_force_constant_N_per_m": 171, "ligand's_intrinsic_charge_e": -0.32}], "angles_degrees": {"C–Zr–C": [115, 120]}, "centre's_charge_e": {"intrinsic": 0.95, "Bader": 1.68}, "centre's_intrinsic_spin_population": 0.96, "dipole_moment_D": 1.01, "highest_filled_level_eV": -3.85, "orbital_gap_eV": 2.99, "zero_point_energy_kJ_per_mol": 716.1, "entropy_at_298_K_J_per_mol_K": 550, "strongest_harmonic_infrared_bands_[cm⁻¹,km/mol]": [[2823, 52], [2991, 130], [2994, 106], [3011, 162], [3058, 52]], "atoms_Å": "Zr 0.000 0.000 0.000; C -2.702 -1.608 0.801; C -1.526 -0.843 1.374; C -1.814 0.596 1.738; H -2.406 -2.617 0.505; H -3.107 -1.120 -0.091; H -3.534 -1.705 1.511; H -1.072 -1.379 2.211; H -1.197 1.370 1.147; H -2.833 0.910 1.504; H -1.594 0.860 2.773; C 0.407 -1.298 -2.259; C -0.528 -0.100 -2.146; C -1.883 -0.291 -2.791; H 1.067 -1.448 -1.360; H -0.147 -2.234 -2.347; H 1.124 -1.242 -3.083; H -0.033 0.790 -2.562; H -2.411 -1.148 -2.359; H -2.520 0.585 -2.644; H -1.825 -0.470 -3.873; C 1.898 0.451 1.925; C 2.124 -0.296 0.626; C 2.843 0.548 -0.413; H 1.612 -0.218 2.739; H 2.760 1.046 2.253; H 1.087 1.213 1.837; H 2.608 -1.258 0.786; H 2.206 1.365 -0.801; H 3.151 -0.047 -1.275; H 3.733 1.054 -0.017"}}, {"species": "iPr", "name": "isopropyl radical", "formula": "C3H7", "smiles": "C[CH]C", "spin": "doublet", "⟨S²⟩_in_ωB97M-V": 0.754}], "run_times": ["search over shapes, conformers and spins, with the learned potential OrbMol-v2, 3 runs (10 to 41 atoms): 12 to 400 s each on 4 vCPUs (AMD EPYC, Intel Xeon).", "PBE0-D3(BJ) relaxations and vibrations, in the DFT code, 2 runs (31 to 41 atoms): 692 to 718 s each on 16 vCPUs (AMD EPYC).", "single points in four functionals, with PBE0's charges and bond orders, in the DFT code, 2 runs (31 to 41 atoms): 331 to 394 s each on 16 vCPUs (AMD EPYC).", "PBE0-D3(BJ) relaxations and vibrations, in the DFT code (10 atoms): 15 s on 4 vCPUs (AMD EPYC).", "single points in four functionals, with PBE0's charges and bond orders, in the DFT code (10 atoms): 28 s on 4 vCPUs (AMD EPYC).", "PBE0 single points without and with spin–orbit coupling, in the DFT code (41 atoms): 43 s on 16 vCPUs (AMD EPYC).", "CCSD(T) in a triple-zeta basis, and MP2 in a quadruple-zeta one, in the DFT code, 2 runs (31 to 41 atoms): 106 to 147 s each on one H200.", "PBE0 single points without and with spin–orbit coupling, in the DFT code (31 atoms): 353 s on 8 vCPUs (AMD EPYC).", "PBE0 single points without and with spin–orbit coupling, in the DFT code (10 atoms): 13 s on 4 vCPUs (AMD EPYC).", "CCSD(T) in a triple-zeta basis, and MP2 in a quadruple-zeta one, in the DFT code (10 atoms): 24 s on 8 vCPUs (AMD EPYC).", "PBE0-D3(BJ) single points of the two unrelaxed fragments, in the DFT code (31 atoms): 30 s on 16 vCPUs (AMD EPYC)."]}